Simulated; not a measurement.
{"formula": "CaGeO3", "space_group": "Pnma", "property": "lattice thermal conductivity", "of": {"temperature_K": 600}, "method": {"name": "the phonons' Boltzmann equation with three-phonon, four-phonon and isotope scattering, and wave-like tunnelling between branches, on forces from r²SCAN", "program": "The DFT code, phono3py 4.13 and FourPhonon 1.3, with our own scripts for the force constants", "known_error": "In our test of r²SCAN near 300 K on 7 crystals with such strongly damped phonons, it was typically a factor of 1.4 from the measured value, and mostly too low."}, "notes": ["The crystal is taken as perfectly ordered, and any mixing of its elements on one kind of site, as in a solid solution, would usually lower the conductivity, and greatly if their masses differ widely.", "The conductivity is a mean over directions, for the perfect lattice as it is at 0 K, whether or not that survives to this temperature.", "The force constants were fitted to the forces in 70 randomly displaced supercells, with Born charges found by perturbation theory with r²SCAN.", "The strongest bonds set the cubic forces' share, which says little of a loosely held atom.", "The carriers' medians are weighted by the heat that each mode carries, and that of the free path needn't be the product of the other two. These medians follow whichever modes still carry the heat, so more scattering can raise them.", "Branches are counted from the lowest at each wavevector.", "The phonons' mesh has 405 wavevectors, and a listed mode's share of the heat is that of all its equivalent wavevectors together. The modes nearest Γ also stand for the longer waves that the mesh misses, so their shares, and those of the lowest frequencies, depend on the mesh.", "Tunnelling between branches is in the conductivity, and is left out of the shares of the heat and of the medians. Tunnelling isn't calculated again for any figure in grains, with one isotope or without four-phonon scattering.", "The grains' walls are taken to scatter every phonon.", "Wavevectors q are in the reciprocal axes of the conventional cell.", "The remaining notes are on the crystal's structure and ground state.", "A real form can lie above another if it is made at high pressure or temperature. DFT can also misrank two forms, as r²SCAN puts rutile above anatase, and hcp Co above bcc.", "The gap in r²SCAN is typically 20 to 30% too narrow, by our tests."], "caution": "Some of these results are doubtful; see the notes after them.", "values": {"conductivity_W_per_m_K": 4.7, "conductivity_by_axis_W_per_m_K": {"a": 4.7, "b": 4.9, "c": 4.5}, "isotopically_pure_conductivity_W_per_m_K": 4.7, "conductivity_in_100_nm_grains_W_per_m_K": 4.0, "lattice_thermal_diffusivity_mm2_per_s": 1.3, "isochoric_heat_capacity_MJ_per_m3_K": 3.71, "heat_carriers": {"median_free_path_nm": 13, "median_speed_km_per_s": 4.1, "median_lifetime_ps": 3.0, "percent_of_heat_capacity_that_carries_half_the_heat": 0.66}, "frequency_below_which_heat_is_carried_cm-1": {"50%": 95, "90%": 354}, "percent_of_heat_by_frequency_cm-1": {"0 to 100": 54, "100 to 200": 22, "200 to 300": 11, "300 to 400": 5, "400 to 500": 3, "500 to 600": 4, "over 600": 1}, "percent_of_heat_by_branch": {"1": 17, "2": 26, "3": 24, "4": 2, "5": 2, "6": 1, "7 to 60": 28}, "modes_that_carry_the_most_heat": [{"branch": 3, "at": "q = (0, 0, 1/9)", "equivalent_wavevectors": 2, "frequency_cm-1": 57, "speed_km_per_s": 7.9, "lifetime_ps": 12, "percent_of_heat": 3.4}, {"branch": 3, "at": "q = (1/9, 1/5, 0)", "equivalent_wavevectors": 4, "frequency_cm-1": 95, "speed_km_per_s": 8.1, "lifetime_ps": 5.3, "percent_of_heat": 3.2}, {"branch": 3, "at": "q = (1/9, 0, 0)", "equivalent_wavevectors": 2, "frequency_cm-1": 56, "speed_km_per_s": 7.7, "lifetime_ps": 12, "percent_of_heat": 3.2}, {"branch": 3, "at": "q = (1/9, 1/5, 1/9)", "equivalent_wavevectors": 8, "frequency_cm-1": 110, "speed_km_per_s": 7.7, "lifetime_ps": 3.0, "percent_of_heat": 2.8}, {"branch": 2, "at": "q = (1/9, 1/5, 1/9)", "equivalent_wavevectors": 8, "frequency_cm-1": 64, "speed_km_per_s": 4.6, "lifetime_ps": 8.0, "percent_of_heat": 2.7}, {"branch": 2, "at": "q = (1/9, 0, 0)", "equivalent_wavevectors": 2, "frequency_cm-1": 37, "speed_km_per_s": 5.3, "lifetime_ps": 22, "percent_of_heat": 2.7}, {"branch": 3, "at": "q = (0, 1/5, 1/9)", "equivalent_wavevectors": 4, "frequency_cm-1": 95, "speed_km_per_s": 8.0, "lifetime_ps": 4.4, "percent_of_heat": 2.7}, {"branch": 1, "at": "q = (1/9, 0, 1/9)", "equivalent_wavevectors": 4, "frequency_cm-1": 45, "speed_km_per_s": 4.3, "lifetime_ps": 15, "percent_of_heat": 2.3}], "heat_capacity_weighted_anharmonic_linewidth_percent_of_frequency": 4.9, "cubic_forces_at_classical_thermal_displacements_percent_of_harmonic": 20, "four_phonon_percent_of_heat_carrying_phonons_scattering": 11, "tunnelling_percent_of_conductivity": 24}, "structure": {"cell": {"a": 5.285, "b": 7.449, "c": 5.261}, "sites": [["Ca", "4c", 0.035, 0.25, 0.493], ["Ge", "4a", 0, 0, 0], ["O", "4c", 0.4882, 0.25, 0.5676], ["O", "8d", 0.2145, 0.5351, 0.7136]], "relaxed_in": "r²SCAN", "starting_structure": "a calculated one from the Materials Project"}, "ground_state": {"method": "r²SCAN", "program": "dft", "energy_above_hull_meV_per_atom": 65, "magnetic_order": "none"}, "notes_on_the_results": {"notes": ["The conductivity would be 11% higher without four-phonon scattering, and unchanged in the relaxation-time approximation.", "Our own correction for the longest sound waves, which phono3py's mesh samples poorly, gives 11% of the conductivity.", "At 600 K its phonons are strongly damped. Heat then also shifts their frequencies, which is left out, and can change the value by a third or more.", "A separate calculation of its harmonic spectrum, by frozen waves, found no imaginary mode at its own wavevectors.", "The remaining notes are on the crystal's structure and ground state.", "The crystal lies 65 meV per atom above another structure of this formula, one from the Materials Project in space group I4_1/a."]}, "run_times": {"this_property": ["Drawing of randomly displaced supercells: 3 s on 4 vCPUs (Intel Xeon).", "r²SCAN single point, 70 runs: from 6 s (80 atoms, 4 k-points) to 30 s (100 atoms, 2×2×2 k-mesh) on 16 vCPUs (AMD EPYC), summing to 14 min.", "r²SCAN single point, 4 runs (60 atoms, 6 k-points): 16 to 21 s each on 4 vCPUs (AMD EPYC), summing to 78 s.", "r²SCAN DFPT permittivity and Born charges with their ground state (20 atoms, 72 k-points, further k-points of its own for the field's response): 26 s on 16 vCPUs (AMD EPYC).", "phono3py and FourPhonon, phonon Boltzmann transport with three-phonon scattering and randomly sampled four-phonon processes, after a fit of force constants to given forces (20 atoms, 405 three-phonon q-points): 4.5 min on 16 vCPUs (Intel Xeon).", "Together these used 5.2 vCPU-hours."]}}